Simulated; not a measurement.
{"formula": "EuMg2Sb2", "space_group": "P-3m1", "property": "relaxed structure and ground state", "method": {"name": "PBE", "program": "dft", "in_general": "The crystal is relaxed with density functional theory in a plane-wave PAW code, using PBE, a GGA functional, with spin. DFT starts from a learned potential's guess (PET-MAD or PET-OMat) where that lies near the starting structure, and from the starting structure too where the guess goes far. A few collinear magnetic orders are tried wherever a moment survives, and the relaxation keeps the starting symmetry unless such an order lowers it. All this is at 0 K, for perfectly ordered crystals, without zero-point energy, spin–orbit coupling, a Hubbard U or long-range dispersion forces."}, "caution": "Some of these results are doubtful; see the notes after them.", "structure": {"cell": {"a": 4.726, "c": 7.67}, "sites": [["Eu", "1a", 0, 0, 0], ["Mg", "2d", "1/3", "2/3", 0.3687], ["Sb", "2d", "1/3", "2/3", 0.7504]], "relaxed_in": "PBE", "starting_structure": "a measured one from the Crystallography Open Database", "before_relaxation": {"space_group": "P-3m1", "cell": {"a": 4.695, "c": 7.724}, "sites": [["Eu", "1a", 0, 0, 0], ["Mg", "2d", "1/3", "2/3", 0.3692], ["Sb", "2d", "1/3", "2/3", 0.7471]]}}, "values": {"volume_Å3_per_atom": 29.67, "density_g_per_cm3": 4.97, "formation_energy_eV_per_atom": -0.748, "band_gap_eV": 0.0, "magnetic_order": "ferromagnetic", "net_spin_moment_μB_per_formula_unit": 7.0, "largest_atomic_spin_moment_μB": 6.87}, "measured": ["Measured at an unlisted temperature: a = 4.695 Å and c = 7.724 Å (Zeitschrift für Naturforschung B 57, 1270, 2002; COD 7222675). The relaxed volume is 0.6% larger. In the measured cell, the relaxed fractional coordinates put every atom within 0.03 Å of its measured place."], "notes_on_the_results": {"notes": ["Relaxed EuMg₂Sb₂: space group P-3m1, 5 atoms in the primitive cell, 29.67 Å³ per atom, 4.97 g/cm³", "Neighbours: Eu has 6 Sb at 3.33 Å and 6 Mg at 3.93 Å. Mg has 4 Sb (3 at 2.88 and 1 at 2.93 Å), 3 Mg at 3.39 Å and 3 Eu at 3.93 Å. Sb has 4 Mg (3 at 2.88 and 1 at 2.93 Å) and 3 Eu at 3.33 Å.", "Formation energy: −0.748 eV per atom, from bcc Eu (space group Im-3m, antiferromagnetic in PBE), hcp Mg (space group P6_3/mmc) and rhombohedral Sb (space group R-3m).", "Magnetism: undecided, since the lowest states are too close to rank with confidence. One has opposed spins and no net moment, and the results here are for another, which is ferromagnetic, with a net moment of 7.00 μB per formula unit (μ₀M = 0.550 T). The moments within atomic spheres, whose radii are about 0.4 of each atom's shortest bond and so grow with it, are Eu 6.87 μB.", "This is the lowest state found from five collinear starts. On the structure relaxed from parallel spins, rougher runs with fewer k-points give the states these energies in meV per Eu, by the share of Eu–Eu pairs that are opposed: parallel, 0; none at 4.73 Å and all at 7.67 Å, +1.6; 2/3 at 4.73 Å and half at 7.67 Å, +10.3; 2/3 at 4.73 Å and none at 7.67 Å, +10.5. With the full k-points, and relaxed only where that promised a gain, the best other state lies 0.5 meV per Eu higher. The list leaves out further states, from +10.9 up.", "Band gap (PBE): none, as the valence and conduction bands overlap, by at least 0.19 eV. The density of states at the Fermi level, averaged over about 0.1 eV, is 0.16 per eV per atom. Its spin polarisation is 99%, in favour of the majority spin. It is a half-metal: the minority spin has a gap of 0.87 eV, with the Fermi level 0.75 eV above the gap's lower edge. But PBE puts europium's filled 4f states too high, which often closes a gap, and makes what is said of the two spins unreliable. The electrons here nearly fill whole bands, so the real crystal may well be a semiconductor."], "on_the_method": {"caveats": ["The density of states at the Fermi level, averaged over about 0.1 eV, is 0.16 per eV per atom. Its spin polarisation is 99%, in favour of the majority spin. It is a half-metal: the minority spin has a gap of 0.87 eV, with the Fermi level 0.75 eV above the gap's lower edge. But PBE puts europium's filled 4f states too high, which often closes a gap, and makes what is said of the two spins unreliable."]}}, "run_times": {"this_calculation": ["PBE single point, 8 runs (spin-polarised): from 4 s (5 atoms, 75 k-points) to 12 s (10 atoms, 144 k-points, light settings) on 4 vCPUs (AMD EPYC), summing to 66 s.", "PBE single point, 2 runs (spin-polarised): 8 s (10 atoms, 432 k-points) and 64 s (20 atoms, 128 k-points, light settings) on 16 vCPUs.", "PBE relaxation (5 atoms, 288 k-points, spin-polarised, 4 steps): 10 s on 4 vCPUs (AMD EPYC).", "PBE single point with band energies, 2 runs (5 atoms, 864 k-points, spin-polarised): 14 s (bands at 190 k-points) and 14 s (bands at 639 k-points) on 16 vCPUs.", "PBE single point with band energies, 4 runs (5 atoms, 864 k-points, spin-polarised): from 10 s (bands at 19 k-points) to 19 s (bands at 11 k-points) on 4 vCPUs (AMD EPYC), summing to 50 s.", "Together these used 35 vCPU-minutes."]}}